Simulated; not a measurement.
{"material": "amorphous SiO₂/largely crystalline HfO₂ with an oxide layer of V", "family": "dipole layers between amorphous silica and largely crystalline hafnia", "design": {"dopant": "V", "codopant": null, "share": 50}, "added_cations_1e14_per_cm2": {"V": 7.26}, "method": "Learned potentials made this structure. NEP89 quenched the two films, and PET-MAD relaxed them, and then, with every mass set to 25 u, melted the middle of the stack at 5000 K, held it at 3200 K for 4.5 ps, cooled it to 1400 K in 9 ps and then to 100 K, and relaxed it. r²SCAN at 500 eV (PAW, Γ point, dipole correction) then relaxed it for up to 12 steps, towards 0.12 eV/Å. Atoms tagged 0 stayed where the potentials put them, and those tagged 2 moved as one body. The undoped stacks' and crystalline oxides' values were calculated beforehand in the DFT code, with the same PAW files. A threshold shift is the vacuum step of a blank, which is the same stack with a layer of HfO₂, less this stack's.", "check_against_measurements": "This method missed its check: for six elements, differences between mean shifts were 0.32 V off, where 0.25 was allowed and predicting no change gives 0.44. That supports a large change's direction, and not its size. The other quantities are unchecked. No measured shift was compared for V.", "limits": "There is no silicon channel, gate metal or fixed charge, and the layer was put at the interface by hand. The potentials have no explicit long-range electrostatics. PET-MAD's energies favour large dipoles more than r²SCAN's do, so it probably exaggerates differences between layers. The slab's free faces can set its gap. The melt's height is fixed by an assumed volume for each oxide, which the added thickness mostly repeats.", "note": "This is one small glass. Its step scatters from glass to glass by 0.6 to 1.2 V, depending on the layer, so only the mean of many is a prediction. A state's shares are as the DFT code divides it among the atoms, and another division would give other shares.", "zero_of_the_shifts": "The blank only adds HfO₂ to HfO₂, which should shift nothing, yet its vacuum step lies 0.26 ± 0.05 V from that of the stack with no layer, for an unknown cause. So the zero of these shifts is unsure by about that much, and those from the blank were mostly more negative than the measured ones.", "threshold_shift_of_all_cells_V": {"mean": -0.254, "standard_error": 0.067, "cells": 125, "mean_from_the_stack_with_no_layer": 0.003}, "r2SCAN": {"vacuum_step_hafnia_less_silica_eV": -1.335, "slab_gap_eV": 2.393, "highest_filled_state_shares": {"O": 0.95, "Si": 0.0, "Hf": 0.05, "V": 0.0}, "lowest_empty_state_shares": {"O": 0.27, "Si": 0.0, "Hf": 0.03, "V": 0.7}, "threshold_shift_V": -0.224, "largest_force_left_eV_per_angstrom": 0.111, "dopants": {"V": {"effective_coordination_number": 3.75, "oxygen_bond_angstrom": 1.709, "share_of_its_oxygens_on_Si": 0.15, "share_of_its_oxygens_on_Hf": 0.48}}, "Si_O_Si_bridges": 46, "oxygens_on_one_Si": 4, "O_O_bonds": 0}, "structure_from_the_learned_potentials": {"cell_angstrom": [10.5, 10.5, 30.0], "elements": "O O Si O O O O Si Si O O Si O O O Si O O Si Si Si O O Si O O O Si O O Si Si O O O O O Si Si O O O Si Si O O Si O O Si O O O O O O O O O Si O Si Si O O O O Si Si O O Si O Hf O Hf O Hf Hf O O Hf Hf O O O O Hf O O O O O O O Hf O Hf O Hf O Hf O O Hf O O Hf O O O Hf O Hf O O O O O Hf O O O Hf O O O O Hf Hf O Hf Hf Hf O O O Hf O O O O O Hf O O O V V O O O O O O O V O V O O O O O O V V V O V O O", "tags": "0111010001010011100100100000110011000100101011101110101000011010111101111122111211212222112221121111121221112222222211111211121212211212222112221111111111111111111111111111", "positions_angstrom": [[2.293, 9.936, 7.209], [7.852, 0.55, 9.938], [4.73, 7.326, 12.098], [2.939, 5.032, 10.902], [10.026, 10.475, 7.414], [8.958, 6.56, 12.046], [7.614, 9.796, 6.105], [3.198, 8.731, 6.615], [0.568, 2.601, 8.682], [3.818, 0.98, 12.649], [9.346, 1.275, 5.317], [3.108, 10.006, 12.798], [1.461, 1.271, 8.69], [9.196, 4.045, 5.449], [5.567, 2.822, 11.949], [6.254, 6.274, 9.829], [6.261, 7.119, 12.649], [6.15, 9.936, 8.261], [1.002, 10.329, 8.109], [6.889, 3.71, 11.724], [3.392, 6.002, 7.491], [3.493, 7.612, 7.768], [7.209, 4.461, 13.146], [0.441, 7.893, 5.814], [5.853, 1.203, 6.299], [0.282, 7.858, 7.456], [1.754, 5.787, 7.557], [6.083, 5.442, 6.756], [7.352, 7.41, 10.276], [5.258, 0.493, 10.614], [0.398, 6.431, 8.266], [9.341, 2.633, 6.238], [6.644, 4.829, 10.546], [3.628, 2.584, 10.292], [2.081, 8.043, 5.542], [0.166, 2.857, 7.14], [4.703, 9.292, 6.133], [3.042, 3.984, 9.704], [6.062, 10.117, 6.645], [10.09, 9.16, 5.233], [2.225, 4.107, 13.267], [6.029, 2.026, 8.76], [2.488, 5.428, 12.386], [9.2, 10.286, 6.009], [0.768, 9.49, 9.467], [1.508, 3.76, 9.248], [0.532, 9.874, 11.018], [9.614, 5.577, 7.671], [10.026, 0.625, 11.315], [4.514, 1.734, 11.385], [9.718, 2.492, 9.54], [6.267, 6.156, 8.199], [3.711, 6.354, 12.916], [4.55, 5.86, 6.29], [1.945, 10.148, 11.695], [10.116, 6.56, 5.303], [7.469, 5.895, 5.983], [5.995, 3.833, 6.76], [8.076, 2.392, 7.218], [6.326, 0.564, 9.417], [4.167, 8.831, 12.349], [9.087, 5.544, 6.094], [8.92, 1.577, 10.595], [3.85, 4.76, 8.461], [10.454, 8.51, 11.627], [1.087, 6.248, 12.32], [4.873, 6.871, 10.511], [10.436, 6.923, 11.428], [6.465, 2.39, 7.242], [8.126, 2.672, 11.493], [0.239, 6.532, 9.86], [7.646, 7.548, 11.884], [4.249, 5.286, 18.817], [8.201, 0.482, 20.622], [4.749, 0.557, 22.757], [8.241, 1.818, 24.336], [3.067, 9.888, 21.115], [1.166, 6.114, 20.627], [0.994, 6.048, 17.041], [6.487, 2.97, 24.765], [1.406, 4.89, 18.932], [6.374, 8.921, 18.836], [9.987, 4.404, 23.234], [7.974, 4.727, 18.776], [4.748, 5.806, 22.752], [9.994, 0.528, 24.71], [1.237, 0.562, 22.753], [4.743, 7.066, 24.333], [6.603, 1.801, 20.974], [6.511, 9.837, 20.902], [9.996, 8.219, 24.763], [8.244, 8.534, 22.95], [4.746, 8.533, 22.945], [4.629, 7.842, 17.671], [7.578, 0.428, 14.789], [4.742, 1.819, 24.336], [5.419, 4.976, 16.408], [4.666, 5.978, 20.731], [5.244, 7.717, 20.058], [2.883, 3.378, 19.385], [9.811, 4.252, 14.11], [1.238, 1.819, 24.335], [8.627, 2.266, 19.649], [1.238, 3.286, 22.944], [1.24, 7.07, 24.33], [0.996, 2.311, 19.397], [7.948, 5.608, 15.861], [10.006, 3.717, 19.178], [6.497, 0.528, 24.708], [4.741, 3.28, 22.941], [2.99, 5.777, 24.695], [9.994, 9.656, 23.237], [8.236, 5.812, 22.753], [2.989, 4.4, 23.231], [8.238, 3.285, 22.946], [1.232, 5.81, 22.75], [1.51, 9.87, 19.159], [3.006, 4.629, 21.062], [6.233, 4.667, 20.987], [1.4, 0.68, 20.652], [2.978, 1.912, 20.864], [2.991, 8.216, 24.761], [4.634, 10.134, 19.067], [6.722, 3.278, 19.607], [10.213, 4.582, 20.95], [6.492, 5.777, 24.709], [10.062, 10.312, 21.049], [6.491, 8.218, 24.767], [3.211, 8.612, 19.385], [6.496, 9.652, 23.239], [8.249, 0.561, 22.755], [4.767, 0.885, 20.667], [10.34, 8.722, 18.78], [6.49, 4.403, 23.236], [7.201, 7.122, 18.049], [9.988, 2.97, 24.763], [2.991, 0.527, 24.704], [8.242, 7.066, 24.337], [2.99, 2.968, 24.761], [0.654, 9.525, 16.717], [8.399, 9.505, 19.124], [1.243, 8.536, 22.939], [9.987, 5.778, 24.705], [2.994, 9.652, 23.236], [1.367, 4.322, 15.933], [6.596, 10.282, 17.25], [4.936, 2.413, 15.243], [8.31, 9.477, 14.158], [4.445, 6.15, 17.293], [10.348, 7.523, 20.329], [2.892, 7.187, 20.79], [7.848, 8.293, 15.09], [1.691, 7.466, 18.425], [6.422, 2.505, 17.509], [9.907, 4.779, 17.429], [3.031, 6.088, 16.505], [8.172, 4.317, 14.601], [7.923, 9.049, 12.459], [8.336, 5.971, 17.515], [9.71, 7.19, 17.527], [8.826, 1.098, 17.125], [0.961, 2.019, 14.62], [3.464, 3.041, 17.397], [2.433, 9.635, 14.251], [10.086, 9.535, 14.252], [7.376, 1.092, 16.496], [4.982, 3.189, 16.616], [0.991, 3.593, 14.469], [0.96, 7.334, 15.36], [0.975, 9.023, 15.18], [4.811, 2.661, 19.538], [7.814, 2.936, 15.333]]}, "structure_after_r2SCAN": {"cell_angstrom": [10.5, 10.5, 30.0], "elements": "O O Si O O O O Si Si O O Si O O O Si O O Si Si Si O O Si O O O Si O O Si Si O O O O O Si Si O O O Si Si O O Si O O Si O O O O O O O O O Si O Si Si O O O O Si Si O O Si O Hf O Hf O Hf Hf O O Hf Hf O O O O Hf O O O O O O O Hf O Hf O Hf O Hf O O Hf O O Hf O O O Hf O Hf O O O O O Hf O O O Hf O O O O Hf Hf O Hf Hf Hf O O O Hf O O O O O Hf O O O V V O O O O O O O V O V O O O O O O V V V O V O O", "tags": "0111010001010011100100100000110011000100101011101110101000011010111101111122111211212222112221121111121221112222222211111211121212211212222112221111111111111111111111111111", "positions_angstrom": [[2.293, 9.936, 7.209], [7.898, 0.521, 9.894], [4.862, 7.384, 12.055], [3.0, 5.157, 10.786], [10.026, 10.475, 7.414], [9.079, 6.582, 12.071], [7.614, 9.796, 6.105], [3.198, 8.731, 6.615], [0.568, 2.601, 8.682], [3.927, 1.062, 12.638], [9.346, 1.275, 5.317], [3.271, 10.075, 12.719], [1.461, 1.271, 8.69], [9.196, 4.045, 5.449], [5.639, 2.935, 11.937], [6.374, 6.279, 9.813], [6.385, 7.193, 12.626], [6.15, 9.936, 8.261], [1.002, 10.329, 8.109], [7.013, 3.734, 11.7], [3.392, 6.002, 7.491], [3.493, 7.612, 7.768], [7.452, 4.522, 13.066], [0.441, 7.893, 5.814], [5.853, 1.203, 6.299], [0.282, 7.858, 7.456], [1.754, 5.787, 7.557], [6.083, 5.442, 6.756], [7.497, 7.395, 10.244], [5.336, 0.556, 10.638], [0.398, 6.431, 8.266], [9.341, 2.633, 6.238], [6.79, 4.835, 10.504], [3.666, 2.635, 10.311], [2.081, 8.043, 5.542], [0.166, 2.857, 7.14], [4.703, 9.292, 6.133], [3.051, 4.003, 9.69], [6.062, 10.117, 6.645], [10.09, 9.16, 5.233], [2.524, 4.041, 13.07], [6.029, 2.026, 8.76], [2.639, 5.459, 12.308], [9.2, 10.286, 6.009], [0.825, 9.479, 9.463], [1.511, 3.747, 9.276], [0.638, 9.869, 11.016], [9.614, 5.577, 7.671], [10.078, 0.58, 11.3], [4.608, 1.824, 11.38], [9.728, 2.475, 9.54], [6.267, 6.156, 8.199], [3.833, 6.408, 12.851], [4.55, 5.86, 6.29], [2.053, 10.205, 11.674], [10.116, 6.56, 5.303], [7.469, 5.895, 5.983], [5.995, 3.833, 6.76], [8.076, 2.392, 7.218], [6.362, 0.57, 9.407], [4.301, 8.892, 12.247], [9.087, 5.544, 6.094], [8.962, 1.527, 10.584], [3.85, 4.76, 8.461], [10.654, 8.479, 11.645], [1.197, 6.196, 12.328], [5.012, 6.902, 10.488], [10.558, 6.9, 11.441], [6.465, 2.39, 7.242], [8.171, 2.609, 11.494], [0.277, 6.509, 9.864], [7.777, 7.566, 11.849], [4.815, 5.433, 18.56], [8.814, 0.6, 20.385], [5.386, 0.682, 22.51], [8.878, 1.944, 24.089], [3.697, 10.011, 20.876], [1.8, 6.236, 20.393], [1.542, 6.139, 16.858], [7.124, 3.095, 24.518], [1.997, 4.99, 18.7], [6.984, 9.034, 18.607], [10.625, 4.529, 22.987], [8.538, 4.857, 18.586], [5.386, 5.932, 22.505], [10.632, 0.653, 24.464], [1.875, 0.687, 22.506], [5.38, 7.191, 24.087], [7.212, 1.9, 20.744], [7.126, 9.951, 20.667], [10.634, 8.344, 24.516], [8.882, 8.66, 22.703], [5.383, 8.658, 22.698], [5.179, 7.956, 17.418], [7.951, 0.546, 14.566], [5.379, 1.944, 24.09], [5.968, 5.074, 16.159], [5.283, 6.088, 20.486], [5.861, 7.814, 19.806], [3.476, 3.486, 19.156], [10.198, 4.192, 13.861], [1.876, 1.944, 24.088], [9.234, 2.376, 19.415], [1.875, 3.411, 22.697], [1.878, 7.195, 24.083], [1.59, 2.421, 19.181], [8.543, 5.704, 15.631], [10.607, 3.824, 18.975], [7.135, 0.653, 24.461], [5.378, 3.406, 22.695], [3.628, 5.902, 24.449], [10.631, 9.781, 22.99], [8.874, 5.937, 22.506], [3.627, 4.525, 22.984], [8.876, 3.41, 22.699], [1.87, 5.935, 22.503], [2.138, 9.975, 18.923], [3.627, 4.75, 20.818], [6.848, 4.78, 20.751], [2.022, 0.789, 20.406], [3.591, 2.023, 20.623], [3.629, 8.342, 24.515], [5.242, 10.244, 18.837], [7.318, 3.381, 19.393], [10.834, 4.698, 20.73], [7.129, 5.902, 24.462], [10.685, 10.408, 20.774], [7.129, 8.343, 24.52], [3.82, 8.715, 19.145], [7.134, 9.777, 22.992], [8.886, 0.686, 22.508], [5.374, 0.995, 20.429], [10.92, 8.838, 18.645], [7.127, 4.528, 22.989], [7.754, 7.232, 17.783], [10.626, 3.096, 24.516], [3.629, 0.652, 24.457], [8.88, 7.192, 24.091], [3.628, 3.093, 24.514], [0.991, 9.604, 16.615], [8.991, 9.627, 18.889], [1.881, 8.661, 22.693], [10.625, 5.903, 24.459], [3.632, 9.777, 22.99], [1.838, 4.428, 15.713], [7.14, 10.411, 17.047], [5.501, 2.469, 15.069], [8.595, 9.54, 14.015], [4.993, 6.275, 17.024], [10.965, 7.635, 20.192], [3.523, 7.311, 20.573], [8.093, 8.416, 15.003], [2.266, 7.554, 18.243], [6.966, 2.626, 17.326], [10.458, 4.861, 17.229], [3.562, 6.198, 16.256], [8.587, 4.395, 14.403], [8.102, 9.079, 12.357], [8.895, 6.06, 17.318], [10.265, 7.258, 17.434], [9.359, 1.237, 16.844], [1.363, 2.013, 14.614], [4.008, 3.143, 17.176], [2.716, 9.716, 14.212], [10.379, 9.569, 14.134], [7.881, 1.238, 16.279], [5.532, 3.303, 16.412], [1.367, 3.575, 14.346], [1.339, 7.416, 15.199], [1.268, 9.099, 15.07], [5.41, 2.795, 19.318], [8.23, 3.037, 15.179]]}, "run_times": ["melt and quench of 2 cells with the learned potential PET-MAD, 64 runs (172 atoms): 2,081 to 5,936 s each on 4 vCPUs (AMD EPYC, Intel Xeon).", "r²SCAN relaxation, 128 runs (172 atoms): 104 to 733 s each on 16 vCPUs (AMD EPYC, Intel Xeon).", "HSE06 single point, 4 runs (172 atoms): 557 to 805 s each on 16 vCPUs (AMD EPYC)."]}